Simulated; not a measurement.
{"material": "Pb(111) on Si-ended CoSi(111) (FeSi structure)", "family": "metal films on silicides and a germanide", "design": {"metal": "Pb(111)", "substrate": "CoSi(111):Si"}, "interface": "Pb(111) on Si-ended CoSi(111) (FeSi structure)", "metal_structure": "fcc", "model": "A clean film on a clean face, at 0 K. It is strained to a common cell with at least six of its atoms to a layer, and never to a smaller one or a multiple of that, even where the two lattices match, so it usually meets the face at many different sites. The work of adhesion is the work to part them, or twice the metal's surface energy if that is less. The contact angle follows from it by the Young–Dupré equation.", "method": "r²SCAN+rVV10 with PAW at 450 eV, in the DFT code. The learned potential PET-MAD searched for the face's reconstruction and the film's placing, and DFT relaxed the lowest that it found, with the ceramic's lower half held and the film's outer layers rigid. There is no dipole correction. Each material's crystal and surface energy, and an insulator's band edges, were calculated once beforehand, and aren't among this design's timed runs.", "check_against_measurements": {"summary": "No measurement of wetting was found for these crystals, so the values are unchecked. On insulating oxides and halides, the same method's changes were 0.73 J/m² off, against 0.84 for predicting none.", "properties": {}}, "warnings": ["This face's ending names its highest atoms, or an ionic crystal's highest cation, which needn't make up its whole outer plane."], "work_of_adhesion_J_per_m2": 0.93, "work_to_part_J_per_m2": 1.74, "work_to_part_before_sides_relax_J_per_m2": 2.33, "work_to_part_by_PET_MAD_J_per_m2": 1.46, "given_back_as_sides_relax_J_per_m2": {"film": 0.47, "ceramic": 0.12}, "contact_angle_degrees": 0, "metal_surface_energy_J_per_m2": 0.47, "ceramic_surface_energy_mean_of_both_faces_J_per_m2": 2.83, "first_layer_above_highest_ceramic_atom_angstrom": 1.78, "first_layer_to_nearest_ceramic_atom": {"Pb–Co": {"least_angstrom": 2.54, "mean_angstrom": 2.95, "film_atoms": 13, "film_atoms_near_the_least": 8, "near_means_within_angstrom": 0.35}, "Pb–Si": {"least_angstrom": 2.77, "mean_angstrom": 3.02, "film_atoms": 13, "film_atoms_near_the_least": 10, "near_means_within_angstrom": 0.35}}, "in_the_top_angstrom_of_a_cell_of_the_bare_face": "1 Si and 3 Co", "area_angstrom2": 132.7, "film_principal_strains": [-0.0201, -0.0201], "angle_as_laid_between_film_shortest_in_plane_bond_and_face_shortest_repeat_degrees": 13.9, "k_mesh": [3, 3, 1], "crystals": ["CoSi is indexed in P213, with a = 4.376 Å, as DFT relaxed it. It started from the Crystallography Open Database's entry 1010036, which PET-MAD relaxed first."], "structure_relaxed_by_PET_MAD": {"cell_angstrom": [[12.376, 0.0, 0.0], [6.188, 10.718, 0.0], [0.0, 0.0, 31.626]], "elements": ["Co", "Co", "Co", "Co", "Si", "Si", "Si", "Si", "Si", "Si", "Si", "Si", "Si", "Si", "Si", "Si", "Co", "Co", "Co", "Co", "Co", "Co", "Co", "Co", "Co", "Co", "Co", "Co", "Si", "Si", "Si", "Si", "Co", "Co", "Co", "Co", "Si", "Si", "Si", "Si", "Si", "Si", "Si", "Si", "Si", "Si", "Si", "Si", "Co", "Co", "Co", "Co", "Co", "Co", "Co", "Co", "Co", "Co", "Co", "Co", "Si", "Si", "Si", "Si", "Co", "Co", "Co", "Co", "Si", "Si", "Si", "Si", "Si", "Si", "Si", "Si", "Si", "Si", "Si", "Si", "Co", "Co", "Co", "Co", "Co", "Co", "Co", "Co", "Co", "Co", "Co", "Co", "Si", "Si", "Si", "Si", "Co", "Co", "Co", "Co", "Si", "Si", "Si", "Si", "Si", "Si", "Si", "Si", "Si", "Si", "Si", "Si", "Co", "Co", "Co", "Co", "Co", "Co", "Co", "Co", "Co", "Co", "Co", "Co", "Si", "Si", "Si", "Si", "Pb", "Pb", "Pb", "Pb", "Pb", "Pb", "Pb", "Pb", "Pb", "Pb", "Pb", "Pb", "Pb", "Pb", "Pb", "Pb", "Pb", "Pb", "Pb", "Pb", "Pb", "Pb", "Pb", "Pb", "Pb", "Pb", "Pb", "Pb", "Pb", "Pb", "Pb", "Pb", "Pb", "Pb", "Pb", "Pb", "Pb", "Pb", "Pb", "Pb", "Pb", "Pb", "Pb", "Pb", "Pb", "Pb", "Pb", "Pb", "Pb", "Pb", "Pb", "Pb"], "positions_angstrom": [[6.187, 3.572, 5.5], [9.281, 8.931, 5.5], [12.375, 3.572, 5.5], [15.469, 8.931, 5.5], [3.705, 0.265, 5.999], [6.799, 5.624, 5.999], [9.893, 0.265, 5.999], [12.987, 5.624, 5.999], [4.104, 3.075, 5.998], [7.198, 8.434, 5.998], [10.292, 3.075, 5.998], [13.386, 8.434, 5.998], [1.471, 2.016, 5.998], [4.565, 7.375, 5.998], [7.659, 2.016, 5.998], [10.753, 7.375, 5.998], [5.493, 1.392, 6.777], [8.587, 6.751, 6.777], [11.681, 1.392, 6.777], [14.775, 6.751, 6.777], [8.422, 4.06, 6.777], [11.516, 9.419, 6.777], [14.61, 4.06, 6.777], [17.704, 9.419, 6.777], [4.648, 5.263, 6.778], [7.742, 10.622, 6.778], [10.836, 5.263, 6.778], [13.93, 10.622, 6.778], [6.188, 3.572, 7.635], [9.282, 8.931, 7.635], [12.376, 3.572, 7.635], [15.47, 8.931, 7.635], [3.094, 1.786, 7.872], [6.188, 7.145, 7.872], [9.282, 1.786, 7.872], [12.376, 7.145, 7.872], [3.674, 3.917, 8.521], [6.769, 9.276, 8.521], [9.863, 3.917, 8.521], [12.957, 9.276, 8.521], [0.957, 1.223, 8.521], [4.052, 6.582, 8.521], [7.146, 1.223, 8.521], [10.24, 6.582, 8.521], [4.649, 0.217, 8.521], [7.743, 5.576, 8.521], [10.837, 0.217, 8.521], [13.931, 5.576, 8.521], [5.541, 4.988, 9.318], [8.635, 10.347, 9.318], [11.729, 4.988, 9.318], [14.823, 10.347, 9.318], [5.286, 2.304, 9.318], [8.38, 7.663, 9.318], [11.474, 2.304, 9.318], [14.568, 7.663, 9.318], [7.737, 3.426, 9.318], [10.831, 8.785, 9.318], [13.925, 3.426, 9.318], [17.019, 8.785, 9.318], [3.094, 1.786, 10.128], [6.188, 7.146, 10.128], [9.282, 1.786, 10.128], [12.376, 7.146, 10.128], [0.0, 0.0, 10.363], [3.094, 5.359, 10.363], [6.188, 0.0, 10.363], [9.282, 5.359, 10.363], [6.768, 2.113, 11.087], [9.86, 7.471, 11.075], [12.954, 2.107, 11.074], [16.052, 7.463, 11.08], [7.161, 4.804, 11.09], [10.263, 10.169, 11.083], [13.352, 4.802, 11.077], [16.45, 10.164, 11.076], [4.634, 3.798, 11.088], [7.724, 9.162, 11.075], [10.812, 3.802, 11.082], [13.916, 9.16, 11.077], [2.433, 3.178, 11.81], [5.522, 8.537, 11.841], [8.62, 3.19, 11.854], [11.719, 8.542, 11.839], [2.218, 0.513, 11.842], [5.3, 5.871, 11.854], [8.403, 0.518, 11.81], [11.491, 5.877, 11.838], [4.641, 1.653, 11.855], [7.726, 7.016, 11.812], [10.821, 1.664, 11.842], [13.915, 7.012, 11.839], [-0.0, -0.002, 12.655], [3.1, 5.374, 12.666], [6.17, -0.005, 12.666], [9.292, 5.345, 12.667], [6.186, 3.572, 12.859], [9.28, 8.945, 12.822], [12.364, 3.563, 12.822], [15.484, 8.925, 12.82], [3.677, 0.316, 13.734], [6.745, 5.696, 13.696], [9.874, 0.346, 13.619], [12.95, 5.663, 13.637], [4.069, 2.997, 13.694], [7.137, 8.38, 13.619], [10.261, 3.026, 13.737], [13.37, 8.383, 13.64], [1.547, 1.988, 13.618], [4.622, 7.372, 13.737], [7.741, 2.024, 13.694], [10.804, 7.384, 13.643], [5.547, 1.421, 14.364], [8.622, 6.821, 14.234], [11.744, 1.431, 14.319], [14.788, 6.773, 14.371], [8.368, 4.094, 14.359], [11.489, 9.419, 14.37], [14.531, 4.056, 14.23], [17.635, 9.454, 14.316], [4.641, 5.202, 14.362], [7.744, 10.544, 14.322], [10.848, 5.238, 14.371], [13.969, 10.556, 14.231], [6.183, 3.578, 15.138], [9.271, 8.927, 15.119], [12.388, 3.56, 15.118], [15.466, 8.948, 15.117], [21.434, 6.003, 16.626], [24.765, 7.138, 16.263], [15.511, 7.906, 17.69], [25.422, 10.546, 16.632], [18.999, 8.835, 16.608], [16.738, 11.264, 16.621], [20.693, 2.927, 17.041], [22.53, 9.417, 17.706], [19.962, 12.033, 16.612], [11.477, 4.115, 17.683], [23.159, 12.753, 17.056], [15.026, 4.858, 16.622], [18.064, 5.676, 17.115], [21.86, 4.044, 20.427], [13.0, 4.976, 20.379], [16.311, 5.692, 20.301], [13.727, 8.272, 20.335], [19.605, 6.583, 20.335], [17.233, 9.071, 20.308], [27.224, 11.49, 20.302], [22.887, 7.314, 20.191], [20.484, 9.894, 20.32], [18.171, 12.318, 19.949], [23.905, 10.842, 20.421], [15.251, 2.466, 20.346], [18.627, 3.304, 19.703], [9.995, 2.193, 23.265], [13.327, 3.017, 23.265], [16.659, 3.842, 23.265], [14.279, 6.315, 23.265], [19.991, 4.666, 23.265], [17.611, 7.14, 23.265], [15.231, 9.613, 23.265], [23.323, 5.491, 23.265], [20.943, 7.964, 23.265], [18.563, 10.438, 23.265], [24.275, 8.789, 23.265], [21.895, 11.262, 23.265], [25.227, 12.086, 23.265], [21.419, 6.04, 26.126], [24.751, 6.865, 26.126], [15.707, 7.689, 26.126], [25.703, 10.163, 26.126], [19.039, 8.514, 26.126], [16.659, 10.987, 26.126], [20.467, 2.742, 26.126], [22.371, 9.338, 26.126], [19.991, 11.812, 26.126], [11.423, 3.567, 26.126], [23.323, 12.636, 26.126], [14.755, 4.391, 26.126], [18.087, 5.216, 26.126]]}, "structure_relaxed_by_DFT": {"cell_angstrom": [[12.376, 0.0, 0.0], [6.188, 10.718, 0.0], [0.0, 0.0, 31.626]], "elements": ["Co", "Co", "Co", "Co", "Si", "Si", "Si", "Si", "Si", "Si", "Si", "Si", "Si", "Si", "Si", "Si", "Co", "Co", "Co", "Co", "Co", "Co", "Co", "Co", "Co", "Co", "Co", "Co", "Si", "Si", "Si", "Si", "Co", "Co", "Co", "Co", "Si", "Si", "Si", "Si", "Si", "Si", "Si", "Si", "Si", "Si", "Si", "Si", "Co", "Co", "Co", "Co", "Co", "Co", "Co", "Co", "Co", "Co", "Co", "Co", "Si", "Si", "Si", "Si", "Co", "Co", "Co", "Co", "Si", "Si", "Si", "Si", "Si", "Si", "Si", "Si", "Si", "Si", "Si", "Si", "Co", "Co", "Co", "Co", "Co", "Co", "Co", "Co", "Co", "Co", "Co", "Co", "Si", "Si", "Si", "Si", "Co", "Co", "Co", "Co", "Si", "Si", "Si", "Si", "Si", "Si", "Si", "Si", "Si", "Si", "Si", "Si", "Co", "Co", "Co", "Co", "Co", "Co", "Co", "Co", "Co", "Co", "Co", "Co", "Si", "Si", "Si", "Si", "Pb", "Pb", "Pb", "Pb", "Pb", "Pb", "Pb", "Pb", "Pb", "Pb", "Pb", "Pb", "Pb", "Pb", "Pb", "Pb", "Pb", "Pb", "Pb", "Pb", "Pb", "Pb", "Pb", "Pb", "Pb", "Pb", "Pb", "Pb", "Pb", "Pb", "Pb", "Pb", "Pb", "Pb", "Pb", "Pb", "Pb", "Pb", "Pb", "Pb", "Pb", "Pb", "Pb", "Pb", "Pb", "Pb", "Pb", "Pb", "Pb", "Pb", "Pb", "Pb"], "positions_angstrom": [[6.187, 3.572, 5.5], [9.281, 8.931, 5.5], [12.375, 3.572, 5.5], [15.469, 8.931, 5.5], [3.705, 0.265, 5.999], [6.799, 5.624, 5.999], [9.893, 0.265, 5.999], [12.987, 5.624, 5.999], [4.104, 3.075, 5.998], [7.198, 8.434, 5.998], [10.292, 3.075, 5.998], [13.386, 8.434, 5.998], [1.471, 2.016, 5.998], [4.565, 7.375, 5.998], [7.659, 2.016, 5.998], [10.753, 7.375, 5.998], [5.493, 1.392, 6.777], [8.587, 6.751, 6.777], [11.681, 1.392, 6.777], [14.775, 6.751, 6.777], [8.422, 4.06, 6.777], [11.516, 9.419, 6.777], [14.61, 4.06, 6.777], [17.704, 9.419, 6.777], [4.648, 5.263, 6.778], [7.742, 10.622, 6.778], [10.836, 5.263, 6.778], [13.93, 10.622, 6.778], [6.188, 3.572, 7.635], [9.282, 8.931, 7.635], [12.376, 3.572, 7.635], [15.47, 8.931, 7.635], [3.094, 1.786, 7.872], [6.188, 7.145, 7.872], [9.282, 1.786, 7.872], [12.376, 7.145, 7.872], [3.674, 3.917, 8.521], [6.769, 9.276, 8.521], [9.863, 3.917, 8.521], [12.957, 9.276, 8.521], [0.957, 1.223, 8.521], [4.052, 6.582, 8.521], [7.146, 1.223, 8.521], [10.24, 6.582, 8.521], [4.649, 0.217, 8.521], [7.743, 5.576, 8.521], [10.837, 0.217, 8.521], [13.931, 5.576, 8.521], [5.541, 4.988, 9.318], [8.635, 10.347, 9.318], [11.729, 4.988, 9.318], [14.823, 10.347, 9.318], [5.286, 2.304, 9.318], [8.38, 7.663, 9.318], [11.474, 2.304, 9.318], [14.568, 7.663, 9.318], [7.737, 3.426, 9.318], [10.831, 8.785, 9.318], [13.925, 3.426, 9.318], [17.019, 8.785, 9.318], [3.094, 1.786, 10.128], [6.188, 7.146, 10.128], [9.282, 1.786, 10.128], [12.376, 7.146, 10.128], [0.0, 0.0, 10.363], [3.094, 5.359, 10.363], [6.188, 0.0, 10.363], [9.282, 5.359, 10.363], [6.772, 2.112, 11.083], [9.863, 7.469, 11.071], [12.958, 2.105, 11.07], [16.056, 7.459, 11.078], [7.161, 4.809, 11.084], [10.265, 10.175, 11.078], [13.351, 4.808, 11.072], [16.45, 10.17, 11.07], [4.631, 3.797, 11.082], [7.72, 9.161, 11.069], [10.808, 3.802, 11.078], [13.912, 9.159, 11.07], [2.448, 3.188, 11.816], [5.528, 8.539, 11.849], [8.63, 3.196, 11.864], [11.728, 8.551, 11.838], [2.217, 0.519, 11.85], [5.294, 5.876, 11.865], [8.389, 0.526, 11.817], [11.48, 5.882, 11.842], [4.64, 1.646, 11.868], [7.724, 7.004, 11.82], [10.818, 1.661, 11.85], [13.918, 7.004, 11.838], [-0.001, 0.0, 12.649], [3.102, 5.37, 12.66], [6.173, 0.003, 12.665], [9.286, 5.35, 12.666], [6.187, 3.572, 12.849], [9.275, 8.948, 12.817], [12.367, 3.559, 12.818], [15.486, 8.93, 12.817], [3.688, 0.306, 13.72], [6.749, 5.684, 13.684], [9.881, 0.329, 13.6], [12.955, 5.649, 13.621], [4.075, 3.007, 13.68], [7.149, 8.4, 13.6], [10.269, 3.043, 13.72], [13.382, 8.398, 13.613], [1.533, 1.995, 13.604], [4.608, 7.37, 13.722], [7.732, 2.026, 13.677], [10.785, 7.387, 13.616], [5.543, 1.415, 14.403], [8.603, 6.829, 14.255], [11.731, 1.427, 14.334], [14.776, 6.759, 14.366], [8.378, 4.095, 14.387], [11.509, 9.412, 14.364], [14.54, 4.045, 14.246], [17.645, 9.443, 14.331], [4.632, 5.207, 14.39], [7.747, 10.563, 14.335], [10.838, 5.263, 14.38], [13.981, 10.57, 14.253], [6.189, 3.579, 15.127], [9.293, 8.945, 15.118], [12.372, 3.565, 15.116], [15.471, 8.915, 15.12], [21.458, 5.952, 16.593], [24.738, 7.174, 16.188], [15.564, 7.981, 17.741], [25.27, 10.531, 16.57], [19.022, 8.81, 16.554], [16.693, 11.244, 16.566], [20.726, 2.847, 16.979], [22.388, 9.497, 17.746], [19.902, 12.054, 16.589], [11.444, 4.088, 17.67], [23.016, 12.775, 16.971], [15.011, 5.004, 16.566], [18.088, 5.714, 17.074], [21.78, 4.017, 20.384], [12.937, 4.959, 20.364], [16.305, 5.664, 20.269], [13.687, 8.229, 20.298], [19.596, 6.614, 20.345], [17.238, 9.084, 20.319], [27.245, 11.447, 20.301], [22.876, 7.296, 20.055], [20.441, 9.914, 20.324], [18.152, 12.254, 19.732], [23.907, 10.886, 20.374], [15.174, 2.452, 20.341], [18.588, 3.323, 19.495], [10.024, 2.191, 23.167], [13.356, 3.016, 23.167], [16.688, 3.84, 23.167], [14.308, 6.314, 23.167], [20.02, 4.665, 23.167], [17.64, 7.138, 23.167], [15.26, 9.612, 23.167], [23.352, 5.489, 23.167], [20.972, 7.963, 23.167], [18.592, 10.436, 23.167], [24.304, 8.787, 23.167], [21.924, 11.261, 23.167], [25.256, 12.085, 23.167], [21.448, 6.039, 26.027], [24.78, 6.863, 26.027], [15.736, 7.688, 26.027], [25.732, 10.161, 26.027], [19.068, 8.512, 26.027], [16.688, 10.986, 26.027], [20.496, 2.741, 26.027], [22.4, 9.337, 26.027], [20.02, 11.81, 26.027], [11.452, 3.566, 26.027], [23.352, 12.635, 26.027], [14.784, 4.39, 26.027], [18.116, 5.214, 26.027]]}, "work_of_adhesion_is_capped": "The calculated work to part is larger than the metal's own work of cohesion, so the work of adhesion is the latter. The work to part is the interface's, and a margin of under about 0.1 J/m² doesn't settle which would break first.", "notes_on_the_results": {"warnings": ["In every placing that PET-MAD tried, some atom left its layer, so this interface is not abrupt."]}, "run_times": ["search of a film's placings with PET-MAD (180 atoms): 184 s on 16 vCPUs (AMD EPYC).", "r²SCAN+rVV10 relaxation of a slab (180 atoms): 420 s on 60 vCPUs (Intel Xeon).", "r²SCAN+rVV10 relaxation of a slab, 4 runs (52 to 128 atoms): 122 to 829 s each on 16 vCPUs (AMD EPYC, Intel Xeon)."]}